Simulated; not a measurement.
{"formula": "Ag2S", "space_group": "P2_12_12", "property": "phonon spectrum", "method": {"name": "harmonic phonons by finite displacements in r²SCAN+rVV10", "program": "The DFT code for the forces and phonopy 4.13 for the interpolation, with our own scripts for the force constants and sums", "known_error": "In our tests of r²SCAN on insulators without moments, the highest optical frequency at Γ, without any longitudinal shift, was typically 1.3% from the measured one (91 crystals) and the entropy at 298 K 1.2% (62), with nine in ten within about 6 and 4%, but one soft polar mode was 30% too low."}, "notes": ["The force constants are from frozen waves at 8 distinct wavevectors, on a superlattice that is at least 8 Å across.", "The LO–TO splitting is from Born charges and ε∞ found by perturbation theory with r²SCAN.", "The optical frequencies at Γ are without the shift of the longitudinal modes.", "On a superlattice under 10 Å across the displacements may be off by 5% or more, since it has few of the long waves on which they rest.", "The sums over the modes are given whether or not the crystal survives to each temperature, and leave out anharmonicity and thermal expansion.", "An instability between the calculated wavevectors could be missed, as could a weak one to a uniform strain.", "The Debye temperature is that of a Debye spectrum with the same mean frequency, and can lie far from the usual one, which rests on the sound waves.", "The dispersion's lines are in the reciprocal axes of the conventional cell, and run from Γ up to the wave that doubles the primitive cell. A point with * is interpolated, which is least sure for the lowest branches, and can make a real mode imaginary. At ζ = 0 the longitudinal modes have their shift for that direction. On a superlattice under 10 Å across, a low mode with * can be off by half or more, as one was in our test of HfVGe.", "Wavevectors q are in the reciprocal axes of the conventional cell.", "The remaining notes are on the crystal's structure and ground state.", "r²SCAN+rVV10 puts Cu's and Ag's filled d levels too high, so such a compound's gap is typically 0.6 to 1.1 eV too narrow, and can close."], "values": {"has_imaginary_modes": false, "highest_frequency_cm-1": 305, "optical_frequencies_at_gamma_cm-1": [40, 50, 52, 56, 93, 105, 106, 121, 133, 208, 226, 246, 259, 261, 287], "highest_longitudinal_frequency_at_gamma_cm-1": 292, "frequencies_at_zone_boundary_cm-1": {"q = (1/2, 1/2, 1/2)": [28, 28, 64, 64, 80, 80, 81, 81, 95, 95, 124, 124, 196, 196, 277, 277, 291, 291], "q = (0, 0, 1/2)": [29, 38, 44, 44, 47, 72, 81, 108, 109, 110, 113, 132, 176, 187, 273, 282, 282, 305], "q = (1/2, 0, 1/2)": [30, 30, 52, 52, 73, 73, 82, 82, 101, 101, 108, 108, 217, 217, 262, 262, 294, 294], "q = (0, 1/2, 0)": [32, 32, 41, 41, 68, 68, 86, 86, 107, 107, 113, 113, 217, 217, 241, 241, 291, 291], "q = (0, 1/2, 1/2)": [35, 35, 51, 51, 70, 70, 81, 81, 101, 101, 112, 112, 213, 213, 268, 268, 290, 290], "q = (1/2, 1/2, 0)": [36, 36, 46, 46, 58, 58, 76, 76, 91, 91, 124, 124, 222, 222, 254, 254, 274, 274], "q = (1/2, 0, 0)": [36, 36, 41, 41, 58, 58, 91, 91, 99, 99, 117, 117, 225, 225, 231, 231, 292, 292]}, "dispersion_cm-1": {"(ζ, 0, 0)": {"ζ = 0": [0, 0, 0, 40, 50, 56, 58, 93, 106, 107, 121, 133, 223, 226, 246, 259, 261, 292], "ζ = 1/8*": [10, 18, 20, 41, 50, 55, 60, 91, 108, 108, 120, 131, 224, 226, 242, 251, 270, 293], "ζ = 1/4*": [21, 31, 33, 43, 54, 56, 65, 87, 108, 110, 119, 124, 225, 225, 236, 243, 279, 295], "ζ = 3/8*": [30, 37, 38, 43, 57, 58, 78, 88, 102, 109, 117, 119, 224, 227, 229, 236, 287, 295], "ζ = 1/2": [36, 36, 41, 41, 58, 58, 91, 91, 99, 99, 117, 117, 225, 225, 231, 231, 292, 292]}, "(0, ζ, 0)": {"ζ = 0": [0, 0, 0, 40, 52, 54, 56, 95, 105, 106, 121, 133, 208, 227, 246, 261, 276, 287], "ζ = 1/8*": [10, 16, 24, 39, 51, 53, 60, 96, 105, 105, 121, 131, 208, 228, 242, 259, 279, 288], "ζ = 1/4*": [19, 29, 37, 46, 50, 58, 66, 100, 101, 104, 120, 125, 209, 228, 236, 253, 284, 290], "ζ = 3/8*": [26, 35, 37, 45, 62, 65, 75, 95, 103, 106, 116, 117, 212, 223, 237, 247, 288, 291], "ζ = 1/2": [32, 32, 41, 41, 68, 68, 86, 86, 107, 107, 113, 113, 217, 217, 241, 241, 291, 291]}, "(0, 0, ζ)": {"ζ = 0": [0, 0, 0, 40, 50, 52, 56, 93, 105, 109, 133, 134, 208, 226, 246, 259, 286, 287], "ζ = 1/8*": [11, 15, 31, 43, 48, 51, 58, 95, 106, 109, 129, 133, 203, 221, 252, 262, 287, 289], "ζ = 1/4*": [22, 27, 43, 46, 48, 61, 63, 99, 109, 109, 120, 133, 192, 208, 266, 266, 286, 295], "ζ = 3/8*": [28, 35, 44, 45, 46, 69, 77, 104, 109, 111, 113, 132, 181, 194, 271, 277, 284, 302], "ζ = 1/2": [29, 38, 44, 44, 47, 72, 81, 108, 109, 110, 113, 132, 176, 187, 273, 282, 282, 305]}}, "density_of_states": {"bin_width_cm-1": 20, "percent_of_modes": [0, 11, 14, 11, 12, 13, 5, 0, 0, 2, 7, 4, 4, 7, 9, 0]}, "mean_frequency_cm-1": 134, "mean_frequency_by_element_cm-1": {"Ag": 89, "S": 223}, "debye_temperature_of_the_mean_frequency_K": 257, "widest_gap_cm-1": 42, "branch_groups": [{"branches": 12, "range_cm-1": [0, 134], "kinetic_energy_percent": {"Ag": 91}}, {"branches": 6, "range_cm-1": [176, 305], "kinetic_energy_percent": {"S": 82, "Ag": 18}}], "zero_point_energy_meV_per_atom": 24.9, "vibrational_free_energy_meV_per_atom": {"50 K": 23, "100 K": 16, "200 K": -12, "298 K": -51, "600 K": -214, "1000 K": -489}, "vibrational_entropy_J_per_K_mol_atoms": {"50 K": 8.8, "100 K": 19.1, "200 K": 33.4, "298 K": 42.6, "600 K": 59.6, "1000 K": 72.3}, "isochoric_heat_capacity_J_per_K_mol_atoms": {"50 K": 11.8, "100 K": 18.1, "200 K": 22.5, "298 K": 23.8, "600 K": 24.6, "1000 K": 24.8}, "isochoric_specific_heat_at_298_K_J_per_g_K": 0.288, "mean_on_site_force_constant_N_per_m": {"Ag": 74, "S": 103}, "rms_displacement_along_one_axis_at_298_K_Å": {"Ag": 0.15, "S": 0.126}, "rms_displacement_along_one_axis_at_0_K_Å": {"Ag": 0.05, "S": 0.056}, "rms_displacement_by_axis_at_298_K_Å": {"Ag": {"a": 0.138, "b": 0.128, "c": 0.178}, "S": {"a": 0.135, "b": 0.126, "c": 0.116}}}, "measured": ["Measured on Ag2S (α, monoclinic, P21/c): Debye temperature 70 K.", "Measured on Ag2S (P21/c): heat capacity 74.7 J/(mol K) (273 K).", "Measured on Ag2S (P21/c): heat capacity 76.5 J/(mol K) (298.15 K, evaluated compilation).", "Measured on Ag2S (α): heat capacity 76.53 J/(mol K) (298 K).", "Measured on Ag2S (monoclinic, P21/c): standard entropy 144 J/(mol K) (298 K).", "Measured on Ag2S (rhombic, P21/c): standard entropy 146 J/(mol K) (298 K).", "Measured on Ag2S (α orthorhombic, P21/c): standard entropy 144.01 J/(mol K) (298.15 K)."], "structure": {"cell": {"a": 5.37, "b": 5.589, "c": 4.025}, "sites": [["Ag", "4c", 0.2279, 0.329, 0.4129], ["S", "2a", 0, 0, 0.1419]], "relaxed_in": "r²SCAN+rVV10", "starting_structure": "a calculated one from the Materials Project"}, "ground_state": {"method": "r²SCAN+rVV10", "program": "dft", "energy_above_hull_meV_per_atom": 29, "magnetic_order": "none"}, "notes_on_the_results": {"notes": ["The zone's boundary is listed only where a wave doubles the cell. The softest mode there has 93% of its kinetic energy on Ag, and moves the atoms mostly along c. Ag moves furthest.", "The remaining notes are on the crystal's structure and ground state.", "The crystal's relaxation began in space group P2_1 with 6 atoms in the primitive cell, and ended within 0.03 Å of the higher symmetry of space group P2_12_12.", "The crystal lies 29 meV per atom above another structure of this formula, one from the Materials Project in space group Cmcm."]}, "run_times": {"this_property": ["r²SCAN+rVV10 single point (6 atoms, 432 k-points): 39 s on 4 vCPUs (Intel Xeon).", "r²SCAN+rVV10 single point, 45 runs: from 12 s (6 atoms, 432 k-points) to 52 s (12 atoms, 216 k-points) on 16 vCPUs, summing to 20 min.", "r²SCAN DFPT permittivity and Born charges with their ground state (6 atoms, 200 k-points, further k-points of its own for the field's response): 30 s on 16 vCPUs (Intel Xeon).", "phonopy, phonon spectrum and thermal properties from given force constants (6 atoms): 2 s on 4 vCPUs (AMD EPYC).", "phonopy, phonon density of states from given force constants (6 atoms): 1 s on 4 vCPUs (AMD EPYC).", "phonopy, phonon dispersion from given force constants (6 atoms): 2 s on 4 vCPUs (AMD EPYC).", "Together these used 5.4 vCPU-hours."]}}